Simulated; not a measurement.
{"formula": "BaVWO6", "space_group": "C2", "property": "band gap", "method": {"name": "HSE06, without phonons or spin–orbit coupling, but for the values that name the coupling", "program": "dft", "known_error": "In our tests on seven magnetic oxides of Ti or V, HSE06's gap was 0.9 to 2.2 eV wider than the measured one."}, "notes": ["The least direct gap is taken within one spin.", "HSE06's band edges were sought on its k-mesh, at points where the ground state's bands lie at or near their edges, and where its own levels pointed to a narrower gap. So a place that symmetry doesn't fix is usually taken from those bands, and is only rough.", "Excitations within a partly filled d shell can absorb light far below this gap.", "That is with the moments along c, and is only an estimate, since a magnet's band edges may be other states in the two methods.", "Coordinates of k are in the reciprocal axes of the conventional cell.", "The remaining notes are on the crystal's structure and ground state.", "r²SCAN+U can choose the wrong magnetic order, or give one to a crystal that really has none.", "A U can give moments to a compound with one d electron that really has none, as it does the metal SrVO₃, and VO₂, whose ions really pair."], "caution": "The crystal's structure or ground state is in some doubt; see the notes after the results.", "values": {"band_gap_eV": 2.85, "gap_type": "indirect", "valence_top_at": "near k = (0.32, 0.06, −0.32)", "conduction_bottom_at": "near k = (0.32, 1, −0.02)", "least_direct_gap_eV": 2.94, "least_direct_gap_at": "near k = (0.55, 0, 0.02)", "band_gap_with_spin_orbit_eV": 2.79, "sizes_of_the_largest_moments_within_atomic_spheres_μB": {"V": 0.79}}, "structure": {"cell": {"a": 5.1, "b": 9.128, "c": 5.693, "beta": 91.74}, "sites": [["Ba", "2a", 0, 0, 0], ["V", "2b", 0, 0.3397, 0.5], ["W", "2b", 0, 0.6646, 0.5], ["O", "4c", 0.1089, 0.5034, 0.3118], ["O", "4c", 0.2036, 0.8009, 0.3105], ["O", "4c", 0.2041, 0.1997, 0.302]], "relaxed_in": "r²SCAN+U (U = 1 eV on V and 3 eV on W)", "starting_structure": "a calculated one from the Alexandria database"}, "ground_state": {"method": "r²SCAN+U", "program": "dft", "energy_above_hull_meV_per_atom": 48, "band_gap_eV": 1.31, "band_gap_with_spin_orbit_eV": 1.25, "magnetic_order": "ferromagnetic", "kind_of_order_is_decided_in_this_method": false}, "notes_on_the_results": {"notes": ["Both edges belong to the majority spin.", "The gap with spin–orbit coupling is HSE06's, less the 0.06 eV that the coupling takes from the gap in r²SCAN+U on this structure.", "The remaining notes are on the crystal's structure and ground state.", "The magnetic order is undecided, since the lowest states are too close to rank with confidence."]}, "run_times": {"this_property": ["HSE06 single point with band energies (9 atoms, 4×4×4 k-mesh, bands at 4 k-points, spin-polarised): 57 s on 16 vCPUs (AMD EPYC)."]}}